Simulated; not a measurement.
{"formula": "HgGa2Po4", "space_group": "I-4", "property": "spin–orbit splittings at the band edges", "method": {"name": "r²SCAN with spin–orbit coupling", "program": "dft", "known_error": "In our tests on 11 semiconductors with no atom heavier than tellurium, r²SCAN's split-off energies were typically 5% under the measured ones (in Carrier and Wei, arXiv:cond-mat/0403409), while its gaps are usually too narrow, and its spin splittings have had only one test against measurement (Sakano et al., arXiv:1205.3005)."}, "notes": ["The bands, and so the gap, were made self-consistent with spin–orbit coupling, with no atom moved.", "The remaining notes are on the crystal's structure and ground state.", "Nearly all the compounds of Po from which the hull is built are copies of like elements' compounds, so a missing competing phase is likelier than usual.", "Without spin–orbit coupling, the gap in r²SCAN+rVV10 of a compound of Pb, Bi or Po can be far wider than the real one, as it is in PbTe and Bi₂Te₃.", "With spin–orbit coupling a gap in r²SCAN+rVV10 is usually too narrow, so it needn't be nearer the real one than the gap without."], "values": {"r²SCAN_gap_without_the_coupling_eV": 0.15, "r²SCAN_gap_with_the_coupling_eV": 0.0}, "structure": {"cell": {"a": 6.308, "c": 12.156}, "sites": [["Hg", "2a", 0, 0, 0], ["Ga", "2b", 0, 0, 0.5], ["Ga", "2c", 0, 0.5, 0.25], ["Po", "8g", 0.2177, 0.2559, 0.6412]], "relaxed_in": "r²SCAN+rVV10", "starting_structure": "a guess, made by putting other elements into another crystal's structure, with its cell estimated from like compounds, by learned potentials and a fit to DFT's volumes"}, "ground_state": {"method": "r²SCAN+rVV10", "program": "dft", "energy_above_hull_meV_per_atom": 0, "magnetic_order": "none"}, "notes_on_the_results": {"notes": ["With the coupling any gap is under 0.05 eV in this functional, so there are no band edges to tell of."]}, "run_times": {"this_property": ["r²SCAN single point, 2 runs (7 atoms): 13 s (36 k-points) and 32 s (144 k-points) on 4 vCPUs (Intel Xeon).", "r²SCAN single point with band energies, 3 runs (7 atoms, 5×5×5 k-mesh): from 33 s (bands at 3 k-points) to 82 s (bands at 80 k-points) on 4 vCPUs (Intel Xeon), summing to 2.5 min.", "r²SCAN+SOC single point with band energies (7 atoms, 75 k-points, with a search for the band edges over many further k-points): 2.5 min on 16 vCPUs (AMD EPYC).", "Together these used 52 vCPU-minutes."]}}